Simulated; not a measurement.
{"reaction": "InMe2(NHiPr) → InMe2(NH2) + propene", "what": "Loss of an alkene from NHiPr in (isopropylamido)dimethylindium, in the gas", "ligands": {"Me": "methyl", "NHiPr": "isopropylamido", "NH2": "amido"}, "about": "Each species is calculated as one uncharged molecule in vacuum, in its lowest form found, whatever its form in a real solid, liquid or vapour. Molecules are chosen to fill series, and some have never been made.", "series": ["Loss of an alkene from NHiPr in MMe2(NHiPr), in the gas", "Loss of an alkene from X in InMe2X, in the gas"], "method": {"program": "The DFT code, in Gaussian basis sets, with all electrons and scalar relativity (X2C).", "structures": "Shapes, conformers and spins were searched with the learned potential OrbMol-v2. The lowest few of each spin were then relaxed in PBE0-D3(BJ), which also gave the harmonic vibrations. That used x2c-TZVPPall on C and H, and the energies' basis on other atoms.", "energies": "Single points on those structures, each with a search for lower electronic states, in x2c-TZVPPall (quadruple zeta from K on) with added diffuse functions, and with no counterpoise correction. Open shells are unrestricted, and so is a singlet where that lowers it. Each species has the spin that is lowest in ωB97M-V, which is the main method. ωB97M(2) is a double hybrid.", "CCSD(T)": "On restricted Hartree–Fock orbitals, in x2c-TZVPPall, plus MP2's change on going to x2c-QZVPPall with added diffuse functions. Hf to Hg instead have cc-pwCVTZ-PP and cc-pwCVQZ-PP, with core potentials. The valence is correlated, with any shells just under it, and the rest is frozen. It isn't extrapolated to a complete basis.", "thermal_terms": "An ideal gas at 1 bar, of rigid rotors with PBE0-D3(BJ)'s unscaled harmonic vibrations. The entropy of modes under about 100 cm⁻¹ is damped by Grimme's formula. Only one conformer counts, so entropies and free energies of floppy molecules are rough. All the methods share these terms, and the spin–orbit shift.", "charges_and_bond_orders": "Intrinsic charges and spin populations come from the DFT code's own form of intrinsic atomic orbitals, and bond orders are Wiberg–Mayer indices in similar orbitals.", "spin_orbit_coupling": "Its shift is that of self-consistent two-component PBE0, in a triple-zeta basis with spin–orbit core potentials on heavy atoms. A light degenerate radical has its first-order lowering instead, and a free F, Cl or Br atom has its hydride's shift plus that lowering (an atom's from the DFT code's built-in PBE atom)."}, "check_against_measurements": "This kind of step is unchecked, as the check had no such case. On 16 measured enthalpies of reductive elimination (of H2, CH4, SiH4 or a halogen, mostly from groups 13 and 14), ωB97M-V is off by a mean of 11 kJ/mol (3.7%), and passes the marks that were set beforehand.", "check_of_the_search": "Of 139 random reactions that were searched again, with 2.5 times the effort and other random starts, 0 of 263 species and 2 of 32 saddles came out over 4 kJ/mol lower. The largest fall in a barrier was 41 kJ/mol (13%). The reaction enthalpies moved by a mean of 0.1 kJ/mol (0.04%). That leaves out 1 whose repeat hadn't ended.", "products_less_reactants": {"enthalpy_at_298_K_kJ_per_mol": {"ωB97M-V": 63.0, "PBE0-D3(BJ)": 74.2, "r²SCAN-D4": 66.7, "ωB97M(2)": 67.1, "CCSD(T)": 64.1}, "agreement": "The 5 values agree on its sign. They span 11 kJ/mol, or 18% of ωB97M-V's.", "its_parts_kJ_per_mol": {"ωB97M-V electronic energy": 74.1, "spin–orbit shift": 0.0, "PBE0-D3(BJ) zero-point energy": -14.5, "heating to 298 K": 3.4}, "PBE0-D3(BJ)_entropy_at_298_K_J_per_mol_K": 183, "ωB97M-V_Gibbs_energy_at_1_bar_kJ_per_mol": {"298 K": 9, "500 K": -30, "700 K": -69}, "D3(BJ)_dispersion's_part_of_PBE0's_value_kJ_per_mol": 11.7}, "barrier": {"path": "One step, in the reactant's spin, in which a hydrogen moves from the alkyl group's second carbon to the ligand's donor atom, whose bond to that group breaks. No other mechanism was searched, and one may be faster.", "search": "It's the lowest found in 24 tries with the learned potential OrbMol-v2, refined in PBE0-D3(BJ). Only the potential's own saddle, which lies close by, was followed downhill to both sides.", "check_against_measurements": "This kind of step is unchecked, as the check had no such case. A check on 9 measured activation energies (of β-hydride elimination from alkyls of B, Al and Ga, and of the decay of SiH4, Si2H6 and GeH4) missed its marks, as only 5 gave a saddle in PBE0. With ωB97M-V added for such saddles, 9 of the same cases give one, and ωB97M-V is off by a mean of 10 kJ/mol (6.3%), and most on Si2H6, whose saddle lies under its products. Its changes between like molecules are 83% off, and too few are clear for a verdict.", "from_the_separate_reactants_to_the_saddle_without_tunnelling": {"enthalpy_at_298_K_kJ_per_mol": {"ωB97M-V": 270.9, "PBE0-D3(BJ)": 258.4, "r²SCAN-D4": 251.7, "ωB97M(2)": 274.7, "CCSD(T)": 271.4}, "agreement": "The 5 values agree on its sign. They span 23 kJ/mol, or 8% of ωB97M-V's.", "its_parts_kJ_per_mol": {"ωB97M-V electronic energy": 288.5, "spin–orbit shift": 0.0, "PBE0-D3(BJ) zero-point energy": -16.9, "heating to 298 K": -0.7}, "PBE0-D3(BJ)_entropy_at_298_K_J_per_mol_K": 2, "ωB97M-V_Gibbs_energy_at_1_bar_kJ_per_mol": {"298 K": 270, "500 K": 270, "700 K": 269}, "D3(BJ)_dispersion's_part_of_PBE0's_value_kJ_per_mol": -3.3}, "saddle_in_PBE0-D3(BJ)": {"imaginary_wavenumber_cm⁻¹": 1319, "breaking": [{"bond": "C–H", "length_Å": 1.644, "order": 0.33}, {"bond": "N–C", "length_Å": 1.545, "order": 0.89}], "forming": [{"bond": "N–H", "length_Å": 1.18, "order": 0.54}], "moving_hydrogen's_intrinsic_charge_e": 0.27, "centre's_intrinsic_charge_e": 1.01, "atoms_Å": "In 0.000 0.000 0.000; C -1.086 -0.189 1.839; H -2.156 -0.054 1.679; H -0.728 0.543 2.560; H -0.927 -1.190 2.245; C -0.295 -0.852 -1.953; H -0.995 -0.235 -2.519; H 0.652 -0.883 -2.489; H -0.708 -1.859 -1.881; C 3.960 1.018 1.106; C 3.139 0.372 0.041; C 2.893 -1.100 0.297; N 1.815 1.132 0.271; H 4.556 1.865 0.765; H 2.376 1.427 1.265; H 4.549 0.340 1.723; H 3.439 0.531 -1.003; H 3.816 -1.669 0.182; H 2.551 -1.244 1.327; H 2.165 -1.542 -0.397; H 1.848 1.985 -0.283"}}, "rates": {"method": "Transition-state theory for this one path, with no tunnelling or recrossing. It's capped where the step or its reverse would outrun the collisions of hard spheres 5 Å across. It's the forward rate alone, in the high-pressure limit, so a small molecule at a reactor's pressure can be far slower, and a surface far faster. The rates aren't checked against measurements, and an error of 10 kJ/mol changes one 8-fold at 300 °C. The methods share their entropies, whose error can be tenfold too, and isn't in the spread.", "200 °C": {"log10_of_the_rate_per_s": {"ωB97M-V": -16.8, "PBE0-D3(BJ)": -15.4, "r²SCAN-D4": -14.7, "ωB97M(2)": -17.2, "CCSD(T)": -16.8}, "spread_across_methods_in_powers_of_ten": 2.5, "in_ωB97M-V": {"set_by": "the saddle", "ΔH_kJ_per_mol": 271, "log10_of_the_prefactor_of_exp(−ΔH/RT)_per_s": 13.1}}, "300 °C": {"log10_of_the_rate_per_s": {"ωB97M-V": -11.5, "PBE0-D3(BJ)": -10.3, "r²SCAN-D4": -9.7, "ωB97M(2)": -11.8, "CCSD(T)": -11.5}, "spread_across_methods_in_powers_of_ten": 2.1, "in_ωB97M-V": {"set_by": "the saddle", "ΔH_kJ_per_mol": 271, "log10_of_the_prefactor_of_exp(−ΔH/RT)_per_s": 13.2}}, "400 °C": {"log10_of_the_rate_per_s": {"ωB97M-V": -7.7, "PBE0-D3(BJ)": -6.8, "r²SCAN-D4": -6.2, "ωB97M(2)": -8.0, "CCSD(T)": -7.8}, "spread_across_methods_in_powers_of_ten": 1.8, "in_ωB97M-V": {"set_by": "the saddle", "ΔH_kJ_per_mol": 271, "log10_of_the_prefactor_of_exp(−ΔH/RT)_per_s": 13.3}}}, "species": [{"species": "InMe2(NHiPr)", "name": "(isopropylamido)dimethylindium", "formula": "C5H14InN", "spin": "singlet", "starts_relaxed": {"by the learned potential": 32, "by DFT, until clearly higher": 3}, "in_PBE0-D3(BJ)": {"bonds_to_the_centre": [{"ligand": "Me", "count": 2, "distances_Å": {"In–C": 2.151}, "bond_order": 0.86, "relaxed_force_constant_N_per_m": 192, "ligand's_intrinsic_charge_e": -0.31}, {"ligand": "NHiPr", "count": 1, "distances_Å": {"In–N": 2.027}, "bond_order": 0.96, "relaxed_force_constant_N_per_m": 279, "ligand's_intrinsic_charge_e": -0.37}], "angles_degrees": {"C–In–C": [133], "C–In–N": [113, 114]}, "centre's_charge_e": {"intrinsic": 0.99, "Bader": 1.33}, "dipole_moment_D": 0.6, "highest_filled_level_eV": -6.03, "orbital_gap_eV": 5.49, "zero_point_energy_kJ_per_mol": 473.7, "entropy_at_298_K_J_per_mol_K": 462, "strongest_harmonic_infrared_bands_[cm⁻¹,km/mol]": [[736, 66], [1197, 107], [3033, 63], [3108, 70], [3125, 63]], "atoms_Å": "In 0.000 0.000 0.000; C -0.738 -0.858 1.829; H -1.825 -0.915 1.837; H -0.331 -1.862 1.954; H -0.412 -0.254 2.677; C -0.971 0.804 -1.740; H -0.621 0.282 -2.631; H -2.054 0.704 -1.674; H -0.722 1.860 -1.845; C 3.844 0.727 1.441; C 2.960 -0.404 0.928; C 3.813 -1.561 0.419; N 2.025 0.058 -0.074; H 4.449 1.133 0.625; H 3.234 1.539 1.841; H 4.526 0.384 2.223; H 2.369 -0.774 1.774; H 4.494 -1.930 1.190; H 4.417 -1.237 -0.434; H 3.181 -2.386 0.087; H 2.497 0.432 -0.886"}}, {"species": "InMe2(NH2)", "name": "amidodimethylindium", "formula": "C2H8InN", "spin": "singlet", "starts_relaxed": {"by the learned potential": 24, "by DFT, until clearly higher": 1}, "in_PBE0-D3(BJ)": {"bonds_to_the_centre": [{"ligand": "Me", "count": 2, "distances_Å": {"In–C": 2.149}, "bond_order": 0.86, "relaxed_force_constant_N_per_m": 194, "ligand's_intrinsic_charge_e": -0.32}, {"ligand": "NH2", "count": 1, "distances_Å": {"In–N": 2.024}, "bond_order": 0.97, "relaxed_force_constant_N_per_m": 280, "ligand's_intrinsic_charge_e": -0.4}], "angles_degrees": {"C–In–C": [133], "C–In–N": [114]}, "centre's_charge_e": {"intrinsic": 1.03, "Bader": 1.35}, "dipole_moment_D": 0.43, "highest_filled_level_eV": -6.58, "orbital_gap_eV": 6.01, "zero_point_energy_kJ_per_mol": 249.8, "entropy_at_298_K_J_per_mol_K": 380, "strongest_harmonic_infrared_bands_[cm⁻¹,km/mol]": [[166, 47], [526, 40], [592, 93], [725, 54], [739, 47]], "atoms_Å": "In 0.000 0.000 0.000; C -0.190 -1.959 -0.862; H -1.208 -2.338 -0.782; H 0.094 -1.927 -1.915; H 0.481 -2.651 -0.351; C -1.341 1.213 1.161; H -1.426 2.202 0.711; H -0.945 1.332 2.171; H -2.332 0.767 1.225; N 1.791 0.876 -0.352; H 2.546 0.448 -0.861; H 2.064 1.782 -0.010"}}, {"species": "propene", "name": "propene", "formula": "C3H6", "smiles": "C=CC", "spin": "singlet"}], "run_times": ["search over shapes, conformers and spins, with the learned potential OrbMol-v2, 3 runs (9 to 21 atoms): 18 to 144 s each on 4 vCPUs (AMD EPYC).", "PBE0-D3(BJ) relaxations and vibrations, in the DFT code (21 atoms): 727 s on 8 vCPUs (Intel Xeon).", "single points in four functionals, with PBE0's charges and bond orders, in the DFT code, 2 runs (21 atoms): 183 to 189 s each on 8 vCPUs (AMD EPYC).", "PBE0-D3(BJ) relaxations and vibrations, in the DFT code, 2 runs (9 to 12 atoms): 12 to 56 s each on 4 vCPUs (AMD EPYC).", "single points in four functionals, with PBE0's charges and bond orders, in the DFT code, 2 runs (9 to 12 atoms): 27 to 79 s each on 4 vCPUs (AMD EPYC).", "PBE0 single points without and with spin–orbit coupling, in the DFT code, 2 runs (21 atoms): 17 to 24 s each on 8 vCPUs (AMD EPYC).", "CCSD(T) in a triple-zeta basis, and MP2 in a quadruple-zeta one, in the DFT code, 2 runs (21 atoms): 196 to 265 s each on 32 vCPUs (AMD EPYC).", "PBE0 single points without and with spin–orbit coupling, in the DFT code, 2 runs (9 to 12 atoms): 4 to 7 s each on 4 vCPUs (AMD EPYC).", "CCSD(T) in a triple-zeta basis, and MP2 in a quadruple-zeta one, in the DFT code (12 atoms): 18 s on 16 vCPUs (AMD EPYC).", "CCSD(T) in a triple-zeta basis, and MP2 in a quadruple-zeta one, in the DFT code (9 atoms): 7 s on 8 vCPUs (AMD EPYC).", "search for the saddle point, with the learned potential OrbMol-v2 (21 atoms): 430 s on 4 vCPUs (AMD EPYC).", "PBE0-D3(BJ) saddle search and vibrations, in the DFT code (21 atoms): 225 s on 8 vCPUs (AMD EPYC)."]}